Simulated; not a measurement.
{"formula": "In2Bi", "space_group": "P6_3/mmc", "property": "electric field gradients and quadrupole couplings", "method": {"name": "r²SCAN+rVV10", "program": "dft", "known_error": "In our tests on 74 crystals, 83 quadrupole couplings of various elements lay typically 10% from the measured ones, and within 25% four times in five, though small ones can be far off."}, "notes": ["The gradients are for atoms at rest. Vzz is the tensor's principal value of largest size. A coupling is the size of eQVzz/h, for the isotope's tabulated quadrupole moment Q (Stone, IAEA, INDC(NDS)-0833, 2021, and for Bi arXiv:2503.19488). A site's number counts its element's sites in the structure's order. The gradients are calculated with harder PAW data than usual, which can change the gradients at elements other than Bi by about a tenth.", "Spin–orbit coupling is left out, which can move the gradients at and beside In and Bi. In our tests it moved some heavy elements' by next to nothing, and Bi's in Bi₂Se₃ by over half."], "caution": "Some of these results are doubtful; see the notes after them.", "structure": {"cell": {"a": 5.494, "c": 6.492}, "sites": [["In", "2a", 0, 0, 0], ["In", "2c", "1/3", "2/3", 0.25], ["Bi", "2d", "1/3", "2/3", 0.75]], "relaxed_in": "r²SCAN+rVV10", "starting_structure": "a calculated one from the Materials Project"}, "values": {"sites": {"In1": {"Vzz_1e21_V_per_m2": -4.96, "asymmetry": 0.0, "isotope": "115In", "quadrupole_coupling_size_MHz": 92.7, "highest_NQR_line_MHz": 15.4}, "In2": {"Vzz_1e21_V_per_m2": null}, "Bi": {"Vzz_1e21_V_per_m2": -16.3, "asymmetry": 0.0, "Vzz_axis": "along c (towards a neighbouring In)", "isotope": "209Bi", "quadrupole_coupling_size_MHz": 166, "highest_NQR_line_MHz": 27.6}}}, "ground_state": {"method": "r²SCAN+rVV10", "program": "dft", "energy_above_hull_meV_per_atom": 48, "magnetic_order": "none"}, "notes_on_the_results": {"notes": ["In 10²¹ V/m², Vzz comes out as −0.76 (asymmetry 0.00) at In2. That isn't given as a value, since it changes much with the k-points.", "At Bi, a coarser mesh of k-points changes the gradient by 11%.", "By Löwdin's projections, Bi's p orbital along the axis of Vzz holds 1.09 electrons, and the two across it 1.02 each on average. These counts move charge from anions to cations, so they compare only between sites with like neighbours, and to about 0.03 electron. In our tests an imbalance of under 0.2 electron followed the gradient poorly.", "At In1, a coarser mesh of k-points may change the gradient by up to a quarter, or by 0.04 × 10²¹ V/m² where it is small.", "The remaining notes are on the crystal's structure and ground state.", "Only estimates put some other structures of this formula higher, so one may still be lower. They rest on stored DFT results in the DFT code's r²SCAN, shifted by a fit to the scale of the DFT code's r²SCAN+rVV10. Only the shift depends on structures that a learned potential relaxed."]}, "run_times": {"this_property": ["r²SCAN+rVV10 single point with electric field gradients (6 atoms, 2,925 k-points, 800 eV cutoff): 23 s on 16 vCPUs (AMD EPYC).", "r²SCAN+rVV10 single point with electric field gradients (6 atoms, 1,440 k-points, 800 eV cutoff): 38 s on 4 vCPUs (AMD EPYC).", "r²SCAN+rVV10 single point (6 atoms, 648 k-points): 14 s on 4 vCPUs (AMD EPYC).", "Together these used 9.6 vCPU-minutes."]}}